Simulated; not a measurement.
{"series": "Ions by the loss of Me from MMe(SH), in the gas", "what_changes": "the central atom, M", "about": "These values are gathered from the members' own records, and the series may have further members that aren't given here. A pair of members is compared in the methods that have both. The methods disagree on it if two put it in opposite orders, each by more than any stated margin, and it's otherwise too close to tell if one is within that margin. Signs are counted likewise. A percentage is null where the mean size is within the margin. Agreement between methods doesn't show that they're right.", "quantities": [{"quantity": "the threshold at 0 K of dissociative attachment, with the electron on what is lost, in eV", "methods_and_checks": ["A threshold is the least energy that an electron has to bring for the parts at rest, with no barrier or resonance calculated, and a negative one means that the step gives out energy. Single points in PySCF, in a triple-zeta basis with diffuse functions (quadruple zeta for CCSD(T)), on ωB97X-D3(BJ) structures, with a shared spin–orbit shift and, unless the value is vertical, zero-point energy. A member may never have been made. Each ion has the lowest form that any start reached. Other isomers weren't searched for, and may lie lower. Thresholds of attachment aren't checked against measurements."], "members": [{"member": "e⁻ + ZnMe(SH) → Zn(SH) + CH3⁻", "ωB97M-V": 3.11, "PBE0-D3(BJ)": 3.1, "r²SCAN-D4": 3.06, "B2GP-PLYP-D3(BJ)": 3.1, "CCSD(T)": 3.17}, {"member": "e⁻ + AlMe(SH) → Al(SH) + CH3⁻", "ωB97M-V": 1.53, "PBE0-D3(BJ)": 1.89, "r²SCAN-D4": 1.98, "B2GP-PLYP-D3(BJ)": 1.73, "CCSD(T)": 1.61}, {"member": "e⁻ + GaMe(SH) → Ga(SH) + CH3⁻", "ωB97M-V": 1.06, "PBE0-D3(BJ)": 1.27, "r²SCAN-D4": 1.3, "B2GP-PLYP-D3(BJ)": 1.17, "CCSD(T)": 1.06}, {"member": "e⁻ + InMe(SH) → In(SH) + CH3⁻", "ωB97M-V": 0.8, "PBE0-D3(BJ)": 0.93, "r²SCAN-D4": 0.94, "B2GP-PLYP-D3(BJ)": 0.77, "CCSD(T)": 0.71}, {"member": "e⁻ + SiMe(SH) → Si(SH) + CH3⁻", "ωB97M-V": 3.09, "PBE0-D3(BJ)": 3.06, "r²SCAN-D4": 2.95, "B2GP-PLYP-D3(BJ)": 3.05, "CCSD(T)": 3.0}, {"member": "e⁻ + SeMe(SH) → Se(SH) + CH3⁻", "ωB97M-V": 2.33, "PBE0-D3(BJ)": 2.41, "r²SCAN-D4": 2.27, "B2GP-PLYP-D3(BJ)": 2.36, "CCSD(T)": 2.32}, {"member": "e⁻ + TeMe(SH) → Te(SH) + CH3⁻", "ωB97M-V": 2.12, "PBE0-D3(BJ)": 2.22, "r²SCAN-D4": 2.08, "B2GP-PLYP-D3(BJ)": 2.17, "CCSD(T)": 2.11}], "agreement": {"margin": 0.05, "all methods": {"on_each_member's_sign": {"agree": 7, "disagree": 0}, "on_each_pair's_order": {"agree": 20, "disagree": 0, "too_close_to_tell": 1}}, "PBE0-D3(BJ) against ωB97M-V": {"on_each_member's_sign": {"agree": 7, "disagree": 0}, "on_each_pair's_order": {"agree": 20, "disagree": 0, "too_close_to_tell": 1}, "mean_difference": 0.12, "mean_absolute_difference_as_percent_of_the_mean_size": 6.6, "mean_absolute_difference_in_changes_between_members_as_percent_of_their_mean_size": 14.1}, "r²SCAN-D4 against ωB97M-V": {"on_each_member's_sign": {"agree": 7, "disagree": 0}, "on_each_pair's_order": {"agree": 20, "disagree": 0, "too_close_to_tell": 1}, "mean_difference": 0.0771, "mean_absolute_difference_as_percent_of_the_mean_size": 8.0, "mean_absolute_difference_in_changes_between_members_as_percent_of_their_mean_size": 21.7}, "B2GP-PLYP-D3(BJ) against ωB97M-V": {"on_each_member's_sign": {"agree": 7, "disagree": 0}, "on_each_pair's_order": {"agree": 20, "disagree": 0, "too_close_to_tell": 1}, "mean_difference": 0.0443, "mean_absolute_difference_as_percent_of_the_mean_size": 3.3, "mean_absolute_difference_in_changes_between_members_as_percent_of_their_mean_size": 9.0}, "CCSD(T) against ωB97M-V": {"on_each_member's_sign": {"agree": 7, "disagree": 0}, "on_each_pair's_order": {"agree": 20, "disagree": 0, "too_close_to_tell": 1}, "mean_difference": -0.00857, "mean_absolute_difference_as_percent_of_the_mean_size": 2.4, "mean_absolute_difference_in_changes_between_members_as_percent_of_their_mean_size": 7.0}}}, {"quantity": "the threshold at 0 K of dissociative ionisation, in eV", "methods_and_checks": ["A threshold is the least energy that an electron has to bring for the parts at rest, with no barrier or resonance calculated, and a negative one means that the step gives out energy. Single points in PySCF, in a triple-zeta basis with diffuse functions (quadruple zeta for CCSD(T)), on ωB97X-D3(BJ) structures, with a shared spin–orbit shift and, unless the value is vertical, zero-point energy. A member may never have been made. Each ion has the lowest form that any start reached. Other isomers weren't searched for, and may lie lower. The check that follows covers only the members that are marked as within it. On 16 measured thresholds of dissociative ionisation (of halomethanes, three hydrides and three carbonyls), ωB97M-V is off by a mean of 0.25 eV (2.1%), which passes the limit of 3% that was set beforehand, as do its trends."], "members": [{"member": "e⁻ + ZnMe(SH) → Zn(SH)⁺ + CH3 + 2 e⁻", "ωB97M-V": 11.27, "PBE0-D3(BJ)": 11.22, "r²SCAN-D4": 11.27, "B2GP-PLYP-D3(BJ)": 11.19, "CCSD(T)": 11.34}, {"member": "e⁻ + AlMe(SH) → Al(SH)⁺ + CH3 + 2 e⁻", "ωB97M-V": 10.15, "PBE0-D3(BJ)": 10.26, "r²SCAN-D4": 10.17, "B2GP-PLYP-D3(BJ)": 10.14, "CCSD(T)": 10.26}, {"member": "e⁻ + GaMe(SH) → Ga(SH)⁺ + CH3 + 2 e⁻", "ωB97M-V": 10.0, "PBE0-D3(BJ)": 10.01, "r²SCAN-D4": 10.01, "B2GP-PLYP-D3(BJ)": 9.96, "CCSD(T)": 10.06}, {"member": "e⁻ + InMe(SH) → In(SH)⁺ + CH3 + 2 e⁻", "ωB97M-V": 9.38, "PBE0-D3(BJ)": 9.31, "r²SCAN-D4": 9.27, "B2GP-PLYP-D3(BJ)": 9.24, "CCSD(T)": 9.34}, {"member": "e⁻ + SeMe(SH) → Se(SH)⁺ + CH3 + 2 e⁻", "note": "The methods disagree on the spin of Se(SH)⁺: the singlet is lower in ωB97M-V, by up to 0.02 eV. The relaxed Se(SH)⁺ is taken as the triplet in every method.", "ωB97M-V": 11.46, "PBE0-D3(BJ)": 11.4, "r²SCAN-D4": 11.18, "B2GP-PLYP-D3(BJ)": 11.34, "CCSD(T)": 11.48}, {"member": "e⁻ + TeMe(SH) → Te(SH)⁺ + CH3 + 2 e⁻", "note": "The singlet of Te(SH)⁺ lies too close to its triplet to be sure of its spin.", "ωB97M-V": 10.72, "PBE0-D3(BJ)": 10.65, "r²SCAN-D4": 10.42, "B2GP-PLYP-D3(BJ)": 10.58, "CCSD(T)": 10.68}], "agreement": {"margin": 0.05, "all methods": {"on_each_member's_sign": {"agree": 6, "disagree": 0}, "on_each_pair's_order": {"agree": 14, "disagree": 1}}, "PBE0-D3(BJ) against ωB97M-V": {"on_each_member's_sign": {"agree": 6, "disagree": 0}, "on_each_pair's_order": {"agree": 15, "disagree": 0}, "mean_difference": -0.0217, "mean_absolute_difference_as_percent_of_the_mean_size": 0.6, "mean_absolute_difference_in_changes_between_members_as_percent_of_their_mean_size": 7.8}, "r²SCAN-D4 against ωB97M-V": {"on_each_member's_sign": {"agree": 6, "disagree": 0}, "on_each_pair's_order": {"agree": 14, "disagree": 1}, "mean_difference": -0.11, "mean_absolute_difference_as_percent_of_the_mean_size": 1.1, "mean_absolute_difference_in_changes_between_members_as_percent_of_their_mean_size": 17.5}, "B2GP-PLYP-D3(BJ) against ωB97M-V": {"on_each_member's_sign": {"agree": 6, "disagree": 0}, "on_each_pair's_order": {"agree": 15, "disagree": 0}, "mean_difference": -0.0883, "mean_absolute_difference_as_percent_of_the_mean_size": 0.8, "mean_absolute_difference_in_changes_between_members_as_percent_of_their_mean_size": 6.7}, "CCSD(T) against ωB97M-V": {"on_each_member's_sign": {"agree": 6, "disagree": 0}, "on_each_pair's_order": {"agree": 15, "disagree": 0}, "mean_difference": 0.03, "mean_absolute_difference_as_percent_of_the_mean_size": 0.5, "mean_absolute_difference_in_changes_between_members_as_percent_of_their_mean_size": 7.6}}}, {"quantity": "the threshold at 0 K of dissociative attachment, with the electron on what remains, in eV", "methods_and_checks": ["A threshold is the least energy that an electron has to bring for the parts at rest, with no barrier or resonance calculated, and a negative one means that the step gives out energy. Single points in PySCF, in a triple-zeta basis with diffuse functions (quadruple zeta for CCSD(T)), on ωB97X-D3(BJ) structures, with a shared spin–orbit shift and, unless the value is vertical, zero-point energy. A member may never have been made. Each ion has the lowest form that any start reached. Other isomers weren't searched for, and may lie lower. Thresholds of attachment aren't checked against measurements."], "members": [{"member": "e⁻ + ZnMe(SH) → Zn(SH)⁻ + CH3", "ωB97M-V": 1.4, "PBE0-D3(BJ)": 1.35, "r²SCAN-D4": 1.28, "B2GP-PLYP-D3(BJ)": 1.35, "CCSD(T)": 1.44}, {"member": "e⁻ + AlMe(SH) → Al(SH)⁻ + CH3", "ωB97M-V": 1.42, "PBE0-D3(BJ)": 1.38, "r²SCAN-D4": 1.34, "B2GP-PLYP-D3(BJ)": 1.43, "CCSD(T)": 1.35}, {"member": "e⁻ + GaMe(SH) → Ga(SH)⁻ + CH3", "ωB97M-V": 0.88, "PBE0-D3(BJ)": 0.85, "r²SCAN-D4": 0.75, "B2GP-PLYP-D3(BJ)": 0.88, "CCSD(T)": 0.83}, {"member": "e⁻ + InMe(SH) → In(SH)⁻ + CH3", "ωB97M-V": 0.41, "PBE0-D3(BJ)": 0.34, "r²SCAN-D4": 0.23, "B2GP-PLYP-D3(BJ)": 0.31, "CCSD(T)": 0.31}, {"member": "e⁻ + SeMe(SH) → Se(SH)⁻ + CH3", "ωB97M-V": 0.46, "PBE0-D3(BJ)": 0.48, "r²SCAN-D4": 0.31, "B2GP-PLYP-D3(BJ)": 0.41, "CCSD(T)": 0.4}, {"member": "e⁻ + TeMe(SH) → Te(SH)⁻ + CH3", "ωB97M-V": 0.17, "PBE0-D3(BJ)": 0.2, "r²SCAN-D4": 0.04, "B2GP-PLYP-D3(BJ)": 0.16, "CCSD(T)": 0.13}], "agreement": {"margin": 0.05, "all methods": {"on_each_member's_sign": {"agree": 5, "disagree": 0, "too_close_to_tell": 1}, "on_each_pair's_order": {"agree": 13, "disagree": 1, "too_close_to_tell": 1}}, "PBE0-D3(BJ) against ωB97M-V": {"on_each_member's_sign": {"agree": 6, "disagree": 0}, "on_each_pair's_order": {"agree": 13, "disagree": 0, "too_close_to_tell": 2}, "mean_difference": -0.0233, "mean_absolute_difference_as_percent_of_the_mean_size": 5.1, "mean_absolute_difference_in_changes_between_members_as_percent_of_their_mean_size": 7.5}, "r²SCAN-D4 against ωB97M-V": {"on_each_member's_sign": {"agree": 5, "disagree": 0, "too_close_to_tell": 1}, "on_each_pair's_order": {"agree": 13, "disagree": 0, "too_close_to_tell": 2}, "mean_difference": -0.132, "mean_absolute_difference_as_percent_of_the_mean_size": 16.7, "mean_absolute_difference_in_changes_between_members_as_percent_of_their_mean_size": 6.1}, "B2GP-PLYP-D3(BJ) against ωB97M-V": {"on_each_member's_sign": {"agree": 6, "disagree": 0}, "on_each_pair's_order": {"agree": 13, "disagree": 0, "too_close_to_tell": 2}, "mean_difference": -0.0333, "mean_absolute_difference_as_percent_of_the_mean_size": 4.6, "mean_absolute_difference_in_changes_between_members_as_percent_of_their_mean_size": 7.7}, "CCSD(T) against ωB97M-V": {"on_each_member's_sign": {"agree": 6, "disagree": 0}, "on_each_pair's_order": {"agree": 13, "disagree": 0, "too_close_to_tell": 2}, "mean_difference": -0.0467, "mean_absolute_difference_as_percent_of_the_mean_size": 7.6, "mean_absolute_difference_in_changes_between_members_as_percent_of_their_mean_size": 8.3}}}]}